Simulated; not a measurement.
{"formula": "SrMgAu4Al2", "space_group": "R-3m", "property": "plasma frequency and Fermi velocity", "method": {"name": "r²SCAN", "program": "The DFT code and BoltzTraP2 26.3.1", "known_error": "In our tests on 28 metals, its plasma frequencies missed the measured ones by 13% in the median and were mostly too high, most of all in the magnets Fe and FeSn, at 1.7 and 2.6 times the measured."}, "notes": ["BoltzTraP2 interpolated the bands from 144 irreducible k-points. The sums over the Fermi surface are at 300 K, without spin–orbit coupling. The plasma frequency is Drude's, unscreened. All electrons are taken to have one mean free path λ, which isn't calculated. Correlations that make electrons heavier are left out."], "structure": {"cell": {"a": 4.453, "c": 28.079}, "sites": [["Sr", "3a", 0, 0, 0], ["Mg", "3b", 0, 0, 0.5], ["Au", "6c", 0, 0, 0.134], ["Au", "6c", 0, 0, 0.4044], ["Al", "6c", 0, 0, 0.237]], "relaxed_in": "r²SCAN", "starting_structure": "a calculated one from the Alexandria database"}, "values": {"plasma_frequency_eV": 5.69, "rms_fermi_velocity_1e5_m_per_s": 9.05, "resistivity_times_mean_free_path_1e-16_ohm_m2": 14.5, "lowest_plasma_frequency_eV": 3.54, "highest_plasma_frequency_eV": 6.51, "resistivity_times_mean_free_path_along_best_axis_1e-16_ohm_m2": 11.6, "resistivity_times_mean_free_path_along_worst_axis_1e-16_ohm_m2": 28.6}, "ground_state": {"method": "r²SCAN", "program": "dft", "energy_above_hull_meV_per_atom": 106, "magnetic_order": "none"}, "notes_on_the_results": {"notes": ["The plasma frequency is 6.51 eV in the ab plane and 3.54 along c, with a root mean square of 5.69. On their own k-mesh, these sums have 0.30 states per eV and atom at the Fermi level.", "The resistivity times λ is 11.6 × 10⁻¹⁶ Ω m² in the ab plane and 28.6 along c, with a harmonic mean of 14.5."]}, "run_times": {"this_property": ["r²SCAN single point with band energies (8 atoms, 338 k-points, bands at 60 k-points): 17 s on 4 vCPUs (Intel Xeon).", "r²SCAN single point with band energies, 2 runs (8 atoms, 338 k-points): 9 s (bands at 320 k-points) and 13 s (bands at 144 k-points) on 16 vCPUs.", "BoltzTraP2, band interpolation and Boltzmann transport, 2 runs (8 atoms, 6 bands): 12 s (144 irreducible k-points) and 14 s (60 irreducible k-points) on 4 vCPUs (AMD EPYC).", "Together these used 8.7 vCPU-minutes."]}}